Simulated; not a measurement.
{"formula": "Ta4Nb4Ru", "space_group": "I4/mmm", "property": "electron–phonon coupling and superconductivity", "method": {"name": "Harmonic phonons and their coupling to the electrons by linear response in r²SCAN, without spin–orbit coupling, and then the isotropic Eliashberg equations, with an assumed μ* of 0.13, the conventional value (arXiv:cond-mat/9604124), which we take at the phonons' root mean square energy", "program": "dft", "known_error": "In our tests on 39 superconductors it gave 0.3 to 5.5 times the measured transition temperature, and typically 1.3 times, on 20 its λ was typically 1.5 times the value inferred from experiment, and a few metals that hardly superconduct, or don't, got transitions of up to 12 K."}, "notes": ["The mesh of phonons stands for a supercell 17 Å wide. The electrons' smearing of 0.4 eV, with which the phonons were calculated, can hide a weak charge-density wave. For the sums over the Fermi surface, the phonons and their coupling were interpolated onto a much denser mesh.", "Spin–orbit coupling is left out, which may matter with Ta.", "Our own script gets the gap at 0 K, which is Δ and not 2Δ, from the isotropic transition by Mitrović's fit, the coherence length from that gap, and the penetration depth from λ and the plasma energy, as means over directions for a crystal without defects."], "structure": {"cell": {"a": 9.813, "c": 3.249}, "sites": [["Ta", "8h", 0.3378, 0.3378, 0], ["Nb", "8i", 0.3323, 0, 0], ["Ru", "2a", 0, 0, 0]], "relaxed_in": "r²SCAN", "starting_structure": "a calculated one from the Alexandria database"}, "values": {"electron_phonon_coupling_lambda": 0.79, "lambda_by_the_element_that_moves": {"Ta": 0.38, "Nb": 0.34, "Ru": 0.07}, "three_lowest_branches_share_of_lambda_percent": 26, "most_strongly_coupled_share_of_the_zone_that_gives_half_of_lambda_percent": 37, "superconducting_temperature_K": 5.5, "superconducting_temperature_at_other_mu_star_K": {"0.10": 7.2, "0.16": 4.1}, "superconducting_temperature_anisotropic_K": 5.7, "superconducting_temperature_by_mcmillans_formula_K": 6.0, "superconducting_temperature_by_allen_and_dynes_formula_K": 6.2, "superconducting_gap_meV": 0.87, "gap_spread_percent": 40, "london_penetration_depth_nm": 47, "coherence_length_nm": 62, "sommerfeld_coefficient_with_phonon_enhancement_mJ_per_K2_per_mol_of_formula_units": 38, "states_of_both_spins_at_fermi_level_per_eV_per_atom": 1.0, "plasma_energy_eV": 5.6, "root_mean_square_fermi_speed_1e6_m_per_s": 0.46, "coupling_weighted_logarithmic_mean_phonon_energy_meV": 14, "coupling_weighted_root_mean_square_phonon_energy_meV": 18, "lambda_times_mean_square_phonon_energy_meV2": 250, "phonon_energy_below_which_half_of_lambda_lies_meV": 17, "highest_phonon_energy_meV": 28}, "ground_state": {"method": "r²SCAN", "program": "dft", "energy_above_hull_meV_per_atom": 0, "magnetic_order": "none"}, "notes_on_the_results": {"notes": ["The anisotropic transition temperature is from equations that let the gap vary over the Fermi surface, and follow the density of states away from the Fermi level. At a quarter of that temperature, the middle 90% of the states at the Fermi level have gaps of 0.67 to 1.02 meV, a spread of 40% of their mean.", "With an eighth of the points on the mesh for the Fermi surface, λ comes out within 1%, and the transition within 0.1 K. The full mesh's density of states is within 3% of the converged one. The phonons' own mesh wasn't refined."]}, "run_times": {"this_property": ["r²SCAN single point, 2 runs (9 atoms): 8 s (81 k-points) and 23 s (648 k-points) on 4 vCPUs (Intel Xeon).", "r²SCAN relaxation (9 atoms, 375 k-points, 3 steps): 6 s on 16 vCPUs (Intel Xeon).", "r²SCAN DFPT electron–phonon coupling with its ground state, Boltzmann resistivity and Eliashberg equations (9 atoms, 192 k-points, 24-point q-mesh, 3,000-point fine k- and q-mesh): 14 min on 60 vCPUs (Intel Xeon).", "Together these used 14 vCPU-hours."]}}